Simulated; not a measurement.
{"property": "charge levels of a point defect", "host": "4H-SiC", "formula": "SiC", "space_group": "P6_3mc", "defect": "Sc on a site of Si", "symbol": "Sc_Si", "method": "The defects' values and the gaps are calculated by DFT, and not measured. The main ones are the hybrid HSE06's, with r²SCAN's beside them where those were obtained. The program is the DFT code, a plane-wave PAW code, at 420 eV, with one mean-value k-point in each supercell. In every functional the cell is held at r²SCAN's lattice, and the host's sites and the distances between them are r²SCAN's. At each charge r²SCAN relaxed many starts in the small cell (sites, bonds made or broken, spins and random moves), and the best of those in the main cell. HSE06 then relaxed the best few at the charges that might be stable, with further starts where a carrier might settle on one atom. In the main cell the lowest states' energies add r²SCAN's change from that k-point to a 2×2×2 mesh. Charged cells have Kumagai and Oba's correction (Phys. Rev. B 89, 195205), by our own code, with the static permittivity. Band edges are the perfect crystal's in the same functional, a hybrid's from a coarse mesh plus r²SCAN's change to a fine one, and they aren't shifted to the measured gap. As a check of the size, r²SCAN's lowest structures were relaxed again in the large cell. There is no spin–orbit coupling, dispersion term or vibrational energy. Each run's spin is collinear and fixed. Open shells with no net spin were tried only on dangling bonds in a covalent crystal, or where some moments had turned over by themselves. Holes on separate anions were mostly tried only with parallel spins, so their net spin is undecided.", "known_error": "Against 60 measured levels of pairs, most of them in Si and none a deep one in an oxide, this method's HSE06 missed by 0.09 eV on average and by at most 0.42, so close levels or spins may be in the wrong order, and 14 of the 60 came out metastable or at or beyond a band's edge. Against 18 measured binding energies HSE06 missed by 0.21 eV on average and by at most 0.74, nearly always binding too strongly. Other functionals' values weren't checked against measurements. Levels in wide-gap oxides and nitrides are probably less sure, since they move with the share of exact exchange. The large cell moved about 95% of r²SCAN's levels and bindings by 0.09 eV or less, though it tends to move a layered host's further. Searching 61 defects again, with three times the random moves, found a lower state in HSE06 for 5 of them, by 0.2 to 0.5 eV, and at 7 of 183 stable charges.", "definitions": "Each charge has the lowest sites, shape and spin that were found for it, so a level may join states on unlike sites. Levels are thermodynamic. Stable charges, structures and unlabelled values are HSE06's. A level at or just beyond an edge is of a localised state, and may lie inside the real gap, above all where HSE06's is too narrow. Another functional's values are for the same charges, from its own valence band, and may lie outside its own gap. They're left out where no such state was obtained in it, or its lowest isn't counted. A state isn't counted if a carrier has over 30% of its weight spread on the far half of the atoms, so shallow, hydrogen-like levels are missing, and such a donor or acceptor shows as charged across the gap. Nor is one in which the host breaks down at an extreme charge, by joining its anions with more holes than the parts bring or by further atoms leaving their sites, though most that have a milder charge's shape do count, as do most pairs with v_O at +2. Such states weren't searched in full. A state's energy is its cell's less the perfect cell's, with its electrons exchanged at the valence band's top and no reservoir for its atoms. Its nearest atoms are in Å from its middle. An atom's moment is the spin in its share of the cell, which can be a neighbour's dangling bond's. A small v is a vacancy.", "notes_with_values_in_HSE06_unless_they_name_another_method": ["Some of these results are doubtful; see the notes after them."], "band_gap_eV": {"HSE06": 3.14, "r2SCAN": 2.6}, "stable_charges_in_HSE06": [0, -1], "charge_transition_levels": [{"transition": "(0/-1)", "above_valence_band_eV": {"HSE06": 0.47, "r2SCAN": 0.23, "r2SCAN_in_the_large_cell": 0.2}, "below_conduction_band_in_HSE06_eV": 2.67}], "levels_at_or_just_beyond_an_edge_in_HSE06": [{"transition": "(+1/0)", "above_valence_band_eV": {"HSE06": -0.04, "r2SCAN": -0.22}, "below_conduction_band_in_HSE06_eV": 3.18}], "states": [{"method": "HSE06, with r²SCAN's change to the finer mesh in its energy", "charge": 1, "stable_for_fermi_levels_eV": null, "net_spin_μB": 2, "structure": "One Sc lies on a 4-fold site of Si, with 5 C at 2.09 to 2.89 Å. Its largest moments, in μB, are 0.51 on C, 0.48 on C, 0.22 on Sc and 0.11 on C.", "energy_eV": {"HSE06": -1496.604}, "of_which_Kumagai_Oba_correction_eV": 0.22}, {"method": "HSE06, with r²SCAN's change to the finer mesh in its energy", "charge": 0, "stable_for_fermi_levels_eV": [0.0, 0.47], "net_spin_μB": 1, "structure": "One Sc lies on a 4-fold site of Si, with 4 C at 2.10 to 2.16 Å. Its largest moments, in μB, are 0.53 on C and 0.10 on Sc.", "energy_eV": {"HSE06": -1496.649}, "of_which_Kumagai_Oba_correction_eV": 0, "nearest_atoms": ["Sc 0.00 0.00 0.00", "C -1.72 -1.06 -0.56", "C 1.72 -1.07 -0.56", "C 0.00 -0.06 2.14", "C -0.01 2.07 -0.61"], "next_state_found": {"method": "HSE06, with r²SCAN's change to the finer mesh in its energy", "higher_by_eV": {"HSE06": 0.23}, "net_spin_μB": 1, "structure": "One Sc lies on a 4-fold site of Si, with 4 C at 2.10 to 2.16 Å. Its largest moments, in μB, are 0.56 on C and 0.11 on Sc."}}, {"method": "HSE06, with r²SCAN's change to the finer mesh in its energy", "charge": -1, "stable_for_fermi_levels_eV": [0.47, 3.14], "net_spin_μB": 0, "structure": "One Sc lies on a 4-fold site of Si, with 4 C at 2.10 to 2.14 Å.", "energy_eV": {"HSE06": -1496.179}, "of_which_Kumagai_Oba_correction_eV": 0.093, "nearest_atoms": ["Sc 0.00 0.00 0.00", "C 1.74 -1.00 -0.63", "C 0.00 2.01 -0.63", "C -1.74 -1.01 -0.63", "C 0.00 0.00 2.14"], "next_state_found": {"method": "HSE06, with r²SCAN's change to the finer mesh in its energy", "higher_by_eV": {"HSE06": 0.26}, "net_spin_μB": 0, "structure": "One Sc lies on a 4-fold site of Si, with 4 C at 2.10 to 2.11 Å."}}], "search": {"charges_tried": [-3, -2, -1, 0, 1, 2, 3, 4, 5], "r2SCAN_relaxations_in_the_small_cell": 497, "r2SCAN_relaxations_in_the_main_cell": 25, "HSE06_relaxations": 8}, "host_crystal": {"lattice": "relaxed in r²SCAN", "primitive_cell_Å": ["3.0775 0.0000 0.0000", "-1.5388 2.6652 0.0000", "0.0000 0.0000 10.0765"], "atoms_Å": ["Si 0.0000 0.0000 10.0762", "Si 0.0000 0.0000 5.0380", "Si 0.0000 1.7768 2.5194", "Si 1.5388 0.8884 7.5577", "C 0.0000 0.0000 1.8885", "C 0.0000 0.0000 6.9268", "C 0.0000 1.7768 4.4143", "C 1.5388 0.8884 9.4526"], "static_permittivity_in_r2SCAN_xx_yy_zz": [9.7, 9.7, 10.4], "supercells": {"small": {"atoms": 96, "nearest_image_Å": 10.7}, "main": {"atoms": 160, "nearest_image_Å": 12.3, "matrix": [[0, 4, 0], [2, -1, -1], [-5, -2, 0]], "k_point": [0.188, 0.145, 0.25]}, "large": {"atoms": 320, "nearest_image_Å": 15.9}}}, "notes_on_the_results": {"notes_with_values_in_HSE06_unless_they_name_another_method": ["Sc_Si(+1) has another spin within 0.1 eV, so its spin is undecided."]}, "run_times": ["search of many r²SCAN relaxations, four at a time, in the small cell, 9 runs (96 atoms): 279 to 1,276 s each on 16 vCPUs (AMD EPYC).", "r²SCAN relaxation, in the main cell, 26 runs: 28 to 193 s each on 8 vCPUs (AMD EPYC).", "HSE06 band edges, in the primitive cell (8 atoms): 8 s on 32 vCPUs (AMD EPYC).", "r²SCAN band edges, in the primitive cell, 2 runs (8 atoms): 6 to 10 s each on 32 vCPUs (AMD EPYC).", "HSE06 relaxation, in the main cell, 9 runs: 5 to 12 s each on one H100.", "r²SCAN single point, in the main cell on 2×2×2 k-points, 16 runs: 34 to 92 s each on 16 vCPUs (AMD EPYC).", "r²SCAN single point, in the main cell, 7 runs: 26 to 56 s each on 8 vCPUs (AMD EPYC).", "r²SCAN relaxation, in the large cell: 31 s on 32 vCPUs (AMD EPYC).", "r²SCAN relaxation, in the large cell, 3 runs: 4 to 9 s each on one H100."]}